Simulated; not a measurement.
{"formula": "SrAu4Zn", "space_group": "C2/m", "property": "optical response and colour of a metal", "method": {"name": "r²SCAN", "program": "dft", "known_error": "In our tests on 21 metals, its reflectance near 633 nm missed the measured one by 4 percentage points in the median, but by 19 to 28 in copper, TiN and AuAl₂, and in an earlier test by 38 in VN."}, "notes": ["The spectrum is that of independent particles, without local fields or spin–orbit coupling. The free electrons' damping isn't calculated, but taken as 0.1 eV. The transitions between bands are smeared by 0.1 eV, and their lifetimes, which would smooth peaks and dips, are left out.", "A reflectance is a flat surface's at normal incidence, and the colour is that of its mirror reflection in daylight. They and ε are means over polarisations. The film is free-standing and has that mean ε, and the sunlight is AM1.5G. The sphere is far smaller than the wavelength, and a value for a range is a mean over photon energy.", "r²SCAN puts the filled d bands of Au too high, so any transitions from them begin too low, in a true metal by some tenths of an eV.", "The lowest plasmon is taken as the first energy at which ε₁ rises through zero with an ε₂ under 2, or under 5 if that zero is sharp."], "structure": {"cell": {"a": 10.39, "b": 7.192, "c": 7.179, "beta": 108.8}, "sites": [["Sr", "4i", 0.1751, 0, 0.7836], ["Au", "4g", 0, 0.3028, 0], ["Au", "4i", 0.1548, 0, 0.2129], ["Au", "8j", 0.1148, 0.2957, 0.4371], ["Zn", "4i", 0.4049, 0, 0.2473]], "relaxed_in": "r²SCAN", "starting_structure": "a calculated one from the Alexandria database"}, "values": {"unscreened_plasma_energy_of_free_electrons_eV": 4.38, "least_unscreened_plasma_energy_over_polarisations_eV": 4.13, "polarisation_of_plasmon_and_onset": "in the direction in which the crystal conducts best", "lowest_plasmon_eV": null, "interband_onset_eV": null, "reflectance_percent": {"450 nm": 59, "550 nm": 72, "633 nm": 72, "650 nm": 73}, "permittivity_at_633_nm": {"ε1": -14, "ε2": 14}, "interband_ε2": {"0.5 eV": 93, "0.75 eV": 59, "1 eV": 38, "1.25 eV": 34, "1.5 eV": 25, "2 eV": 13, "3 eV": 5.6, "5 eV": 4.7}, "plasmonic_quality_−ε1/ε2_at_633_nm": 0.97, "colour_CIELAB": {"L*": 87, "a*": -3, "b*": 9, "C*": 10}, "sunlight_absorbed_by_an_opaque_piece_percent": 29, "daylight_through_a_10_nm_film_percent": 33, "width_of_hyperbolic_range_eV": 0.0, "absorption_of_a_small_sphere_in_water_um2_per_um3": {"400 to 700 nm": 29, "700 to 1350 nm": 3.8}, "mean_interband_ε2_from_800_to_2500_nm": 46}, "ground_state": {"method": "r²SCAN", "program": "dft", "energy_above_hull_meV_per_atom": 52, "magnetic_order": "none"}, "notes_on_the_results": {"notes": ["The free electrons' plasma energy is 4.38 eV (4.7 along c, 4.3 along b and 4.1 perpendicular to the bc plane). The plasmon is given for light polarised in the direction in which the crystal conducts best. That polarisation's ε₁ first rises through zero at 7.39 eV, but with an ε₂ of 2.5 that is too damped to count as a plasmon. With such a loss a zero counts only if its width is under a fifth of its energy, and this one's width is 4.25 eV. That polarisation has no plasmon up to 23 eV.", "For light polarised in the direction in which the crystal conducts best, the ε₂ of the transitions between bands is already over 1 at 0.3 eV, the lowest energy that is looked at, so no onset is given.", "At 633 nm, depending on the polarisation, the reflectance runs from 66 to 76%, a contrast of 10 points.", "The absorption of a small sphere of it in water has no strong, clear peak between 0.5 and 5 eV, but rises to 80 μm² per μm³ by 5 eV. The sphere's plasmon needs ε₁ near −3.5 and a small ε₂.", "From 3.54 eV to 5.48 eV, ε₁ is negative for one polarisation and positive for another, and that is the widest of several such stretches. But to count as hyperbolic it has to be larger in size than ε₂ in both, and no such range is 0.05 eV wide. Within that stretch it comes nearest at 4.04 eV, where ε is −1.9 + 4.7i along b and 1.2 + 4.8i at 23° from a."]}, "run_times": {"this_property": ["r²SCAN single point with independent-particle optics (12 atoms, 245 k-points, 183 bands, k·p interpolation between the k-points): 97 s on 16 vCPUs (Intel Xeon)."]}}